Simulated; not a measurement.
{"formula": "V3MoCr2", "space_group": "P4/mmm", "property": "altermagnetism and spin splitting", "method": {"name": "r²SCAN", "program": "dft", "known_error": "Its classing of a given order agreed with a second analysis for all 137 antiferromagnets in our tests, so it is as sure as the calculated order and structure."}, "notes": ["In the calculated order, spins are opposed in all of the Cr–V2 pairs at 2.56 Å and in all of the Cr–V1 pairs at 2.57 Å. An element's sites are numbered as they come in the structure. The real crystal's pattern can be another.", "The remaining notes are on the crystal's structure and ground state.", "r²SCAN puts the magnetic metals Cr, Fe and Co too low in energy beside many of their compounds, so one that has been made can seem unstable, most of all where that element is among its competing phases.", "r²SCAN can give a metal moments that are too large, or that the real one lacks, and can choose the wrong order."], "structure": {"cell": {"a": 2.984, "c": 8.957}, "sites": [["V", "1a", 0, 0, 0], ["V", "2g", 0, 0, 0.3261], ["Mo", "1d", 0.5, 0.5, 0.5], ["Cr", "2h", 0.5, 0.5, 0.1633]], "relaxed_in": "r²SCAN", "starting_structure": "a calculated one from the Alexandria database"}, "values": {"is_altermagnet": false, "largest_spin_moment_within_a_sphere_μB": 1.68}, "ground_state": {"method": "r²SCAN", "program": "dft", "energy_above_hull_meV_per_atom": 44, "magnetic_order": "antiferromagnetic"}, "notes_on_the_results": {"notes": ["It isn't an altermagnet, since a translation takes one spin's atoms to the other's, which makes the two spins' bands the same at every k-point. None of the orders that were searched is one."]}}